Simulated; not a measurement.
{"formula": "CaMoB4", "space_group": "P6/mmm", "property": "optical response and colour of a metal", "method": {"name": "r²SCAN", "program": "dft", "known_error": "In our tests on 21 metals, its reflectance near 633 nm missed the measured one by 4 percentage points in the median, but by 19 to 28 in copper, TiN and AuAl₂, and in an earlier test by 38 in VN."}, "notes": ["The spectrum is that of independent particles, without local fields or spin–orbit coupling. The free electrons' damping isn't calculated, but taken as 0.1 eV. The transitions between bands are smeared by 0.1 eV, and their lifetimes, which would smooth peaks and dips, are left out.", "A reflectance is a flat surface's at normal incidence, and the colour is that of its mirror reflection in daylight. They and ε are means over polarisations. The film is free-standing and has that mean ε, and the sunlight is AM1.5G. The sphere is far smaller than the wavelength, and a value for a range is a mean over photon energy. The dip is the lowest clear local minimum from 390 to 750 nm, and its place is only rough.", "The lowest plasmon is taken as the first energy at which ε₁ rises through zero with an ε₂ under 2, or under 5 if that zero is sharp. The strongest peak of energy loss can lie far higher."], "structure": {"cell": {"a": 3.063, "c": 7.4}, "sites": [["Ca", "1a", 0, 0, 0], ["Mo", "1b", 0, 0, 0.5], ["B", "4h", "1/3", "2/3", 0.278]], "relaxed_in": "r²SCAN", "starting_structure": "a calculated one from the Open Quantum Materials Database"}, "values": {"unscreened_plasma_energy_of_free_electrons_eV": 4.64, "least_unscreened_plasma_energy_over_polarisations_eV": 2.59, "polarisation_of_plasmon_and_onset": "across c", "lowest_plasmon_eV": 6.0, "interband_onset_eV": null, "reflectance_percent": {"450 nm": 42, "550 nm": 47, "633 nm": 44, "650 nm": 44}, "permittivity_at_633_nm": {"ε1": 1.8, "ε2": 13}, "dip_in_reflectance": {"wavelength_nm": 490, "reflectance_percent": 37}, "interband_ε2": {"0.5 eV": 44, "0.75 eV": 41, "1 eV": 33, "1.25 eV": 26, "1.5 eV": 18, "2 eV": 13, "3 eV": 16, "5 eV": 8.2}, "colour_CIELAB": {"L*": 72, "a*": 1, "b*": 3, "C*": 3}, "sunlight_absorbed_by_an_opaque_piece_percent": 45, "daylight_through_a_10_nm_film_percent": 34, "width_of_hyperbolic_range_eV": 0.0, "absorption_of_a_small_sphere_in_water_um2_per_um3": {"400 to 700 nm": 14, "700 to 1350 nm": 7.0}, "mean_interband_ε2_from_800_to_2500_nm": 32}, "ground_state": {"method": "r²SCAN", "program": "dft", "energy_above_hull_meV_per_atom": 75, "magnetic_order": "none"}, "notes_on_the_results": {"notes": ["The free electrons' plasma energy is 4.64 eV (5.4 across c and 2.6 along c). The plasmon is given for light polarised across c, where the crystal conducts best. That polarisation's ε₁ first rises through zero at 1.92 eV, but with an ε₂ of 16 that is too damped to count as a plasmon. The lowest zero that is sharp, or has little loss, is the plasmon at 6.00 eV. By axis, the lowest plasmons are: 6.00 eV (a zero at 1.92 eV is too damped) across c and none under 8 eV (a zero at 0.34 eV is too damped) along c.", "Up to 8 eV, the mean ε₂ of the transitions between bands has a local peak of 16 at 3.0 eV. For light polarised across c, the ε₂ of the transitions between bands is already over 1 at 0.3 eV, the lowest energy that is looked at, so no onset is given. A clear window, in which it stays under 1 just above the plasmon, is looked for only where the plasmon lies under 5 eV.", "At 633 nm, by axis, ε is 0.22 + 16i across c and 5.1 + 7.8i along c. Depending on the polarisation, it reflects 50% across c and 31% along c, a contrast of 19 points.", "Between 0.5 and 5 eV, a small sphere of it in water absorbs with its most prominent peak at 2.40 eV, where its cross-section for each volume is 18 μm² per μm³ and ε is −0.20 + 11i for the polarisation that absorbs most. By 5 eV that cross-section has risen further, to 68. The sphere's plasmon needs ε₁ near −3.5 and a small ε₂.", "From 3.36 eV to 5.04 eV, ε₁ is negative for one polarisation and positive for another, and that is the widest of several such stretches. But to count as hyperbolic it has to be larger in size than ε₂ in both, and no such range is 0.05 eV wide. Within that stretch it comes nearest at 4.38 eV, where ε is −5.5 + 11i across c and 6.1 + 12i along c."]}, "run_times": {"this_property": ["r²SCAN single point with independent-particle optics (6 atoms, 1,176 k-points, 51 bands, k·p interpolation between the k-points): 30 s on 4 vCPUs (Intel Xeon)."]}}